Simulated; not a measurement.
{"formula": "C14H4N2O8Pb2", "space_group": "C2/c", "property": "band gap", "method": {"name": "HSE06, without phonons or spin–orbit coupling, but for the values that name the coupling", "program": "dft", "known_error": "In our tests on 150 semiconductors to which it gave 1 to 4 eV, HSE06 missed the measured gap by 0.3 eV on average, and was up to about 1 eV too narrow in ionic ones."}, "notes": ["The change that spin–orbit coupling makes to the gap is from HSE06 made self-consistent with it.", "Coordinates of k are in the reciprocal axes of the conventional cell."], "structure": {"cell": {"a": 19.3, "b": 5.425, "c": 13.92, "beta": 105.36}, "sites": [["Pb", "8f", 0.2076, 0.1028, 0.3662], ["C", "8f", 0.0276, 0.4542, 0.0439], ["C", "8f", 0.042, 0.4236, 0.6355], ["C", "8f", 0.0691, 0.2463, 0.0378], ["C", "8f", 0.0939, 0.4832, 0.2163], ["C", "8f", 0.1173, 0.3801, 0.814], ["C", "8f", 0.1196, 0.1652, 0.1225], ["C", "8f", 0.1683, 0.0487, 0.6191], ["O", "8f", 0.0933, 0.1658, 0.8161], ["O", "8f", 0.1621, 0.485, 0.8849], ["O", "8f", 0.1658, 0.1453, 0.537], ["O", "8f", 0.2108, 0.1163, 0.7013], ["N", "8f", 0.1303, 0.2785, 0.2101], ["H", "8f", 0.0148, 0.2564, 0.6469], ["H", "8f", 0.0654, 0.1488, 0.9688]], "relaxed_in": "r²SCAN+rVV10", "starting_structure": "a measured one from the Crystallography Open Database"}, "values": {"band_gap_eV": 3.22, "gap_type": "indirect", "valence_top_at": "Γ", "conduction_bottom_at": "zone-boundary point k = (0.5, 0.5, 0)", "least_direct_gap_eV": 3.35, "least_direct_gap_at": "zone-boundary point k = (0.5, 0.5, 0)", "band_gap_with_spin_orbit_eV": 3.19, "least_direct_gap_with_spin_orbit_eV": 3.32}, "ground_state": {"method": "r²SCAN+rVV10", "program": "dft", "energy_above_hull_meV_per_atom": 177, "band_gap_eV": 2.27, "band_gap_with_spin_orbit_eV": 2.24, "magnetic_order": "none"}, "run_times": {"this_property": ["HSE06 single point with band energies (60 atoms, 25 k-points, bands at 6 k-points): 51 s on 32 vCPUs (AMD EPYC).", "HSE06 single point with band energies (60 atoms, 9 k-points, bands at 2 k-points): 31 s on 16 vCPUs (AMD EPYC).", "HSE06+SOC single point with band energies (60 atoms, 9 k-points, bands at 2 k-points): 3.1 min on 32 vCPUs (AMD EPYC).", "Together these used 2.2 vCPU-hours."]}}